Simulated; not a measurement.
{"subject": "α-Ga₂O₃ with Cl on 1.04% of the O sites (6.5×10²⁰ cm⁻³)", "series": ["Dopants on 1.04% of the O sites of α-Ga₂O₃ (6.5×10²⁰ cm⁻³)", "Cl on O in α-Ga₂O₃"], "host": {"name": "α-Ga₂O₃", "space_group": "R-3c", "conventional_vectors_ang": {"a": [4.986, 0.0, 0.0], "b": [-2.493, 4.318, 0.0], "c": [0.0, 0.0, 13.444]}, "about": "Its lattice was relaxed beforehand in our DFT code, with r²SCAN.", "conduction_edge_at": "Γ", "valence_edge_at": "0.45 of the way from Γ to X"}, "cell": {"about": "One neutral dopant in a periodic cell with the undoped lattice, so the dopants form an ordered array, all of them substitutional, with no pairs, clusters or compensating defects. It doesn't show whether so much can be dissolved, or how much of it would be active in a real sample. In particular, one neutral dopant can't form a negative DX centre by taking another's electron.", "formula": "Ga64O95Cl", "nearest_dopants_apart_ang": 12.4, "vectors_ang": [[9.971, 5.757, 4.481], [-9.971, 5.757, 4.481], [0.0, -11.514, 4.481]]}, "structure": {"method": "r²SCAN in VASP 6.6.1 (our patched build), on a k-mesh of 3×3×3, through Γ, with our own optimiser. PBEsol first relaxed 6 starts with no symmetry in a cell of 80 atoms: the dopant on its site, with its neighbours moved out or in, with a bond broken in either of two ways, and shaken. r²SCAN then relaxed the lowest few there, each with the symmetry that it nearly had, and the best once more with no symmetry and a bond stretched. The lowest, and up to three others that might be lower at this concentration, were then relaxed in this cell. A form with less symmetry is taken only if it's lower by about 0.03 eV. In r²SCAN, a dopant whose valence differs from the replaced atom's began with a moment, and unless one is given lost it, or was lower without it. A hybrid's own relaxation, which wasn't run, might trap a carrier that this leaves free.", "site": "O site, beside 4 Ga", "point_group": "2", "keeps_the_site's_symmetry": true, "dopant's_move_ang": 0.16, "bonds_ang": ["Ga 2.212", "Ga 2.212", "Ga 2.370", "Ga 2.370"], "the_replaced_atom's_bonds_ang": ["Ga 1.927", "Ga 1.927", "Ga 2.071", "Ga 2.071"], "atoms_near_the_dopant_ang": ["Cl 0.000 0.000 0.000", "Ga 1.008 -1.688 1.015", "Ga 1.008 1.687 -1.015", "Ga -1.788 -0.052 1.555", "Ga -1.788 0.052 -1.555", "O -2.437 1.285 -0.020", "O -2.437 -1.285 0.020", "O -0.679 1.466 -2.279", "O -0.679 -1.466 2.279", "O 1.622 0.188 -2.292", "O 1.622 -0.188 2.293", "O -0.931 -1.532 -2.238", "O -0.932 1.532 2.238", "O 2.604 -1.339 0.039", "O 2.604 1.339 -0.039", "O 0.071 -3.031 0.031", "O 0.071 3.031 -0.031", "Ga -1.673 -2.855 -0.808", "Ga -1.672 2.855 0.808", "Ga 0.820 -1.412 -3.069", "Ga 0.820 1.412 3.069", "Ga 3.345 0.001 -1.427", "Ga 3.345 -0.001 1.427", "O 1.588 2.872 -2.342", "O 1.588 -2.871 2.342", "O 1.790 -2.849 -2.227", "O 1.790 2.849 2.227", "Ga 0.815 -1.448 3.757", "Ga 0.815 1.448 -3.757", "O -3.486 -0.130 2.270", "O -3.486 0.130 -2.270"]}, "lattice_strain": {"method": "r²SCAN in VASP 6.6.1 (our patched build): the doped cell's stress, less the undoped cell's and corrected for the plane waves' cutoff and the forces left on its atoms, over the host's stiffness. This is the strain that would free the cell, to first order, averaged over the dopant's orientations. It includes the free carriers' own effect. The bands below are at the undoped lattice, and the gap's further change is the undoped host's under this strain, in r²SCAN.", "known_error": "Against measured lattices, for 17 dopants in Si, Ge, diamond, GaAs, GaSb and two oxides, the median error in the strain over the dopants' density was 0.25 Å³, or 9%, with every sign right, which passed our check. In those oxides, Nb's in SrTiO₃ was 1% too large, and Sn's in In₂O₃ 37% too small. It has no layered host.", "mean_linear_strain_percent": 0.388, "by_axis_percent": {"across c": 0.375, "along c": 0.415}, "linear_strain_over_the_dopants'_density_ang3": 5.99, "gap's_further_change_eV": -0.13}, "bands": {"method": "Each method is a self-consistent run in VASP 6.6.1 (our patched build) on the structure above, with a Gaussian smearing of 0.08 eV and no spin–orbit coupling. Our own script unfolds its orbitals by projecting them on the host's Bloch states. A doped cell's band edge is where most of the weight of the host's edge state has gone, so the dopant's own states may lie in the gap beyond it. Where the dopant splits degenerate states, an edge or valley is the mean of those that fold onto one k-point of the cell. Changes are from the same cell with no dopant, and an edge's own shift is against the mean potential at the cores of the host's atoms beyond the dopant's neighbours. A share on an atom is that of the weight within all the atoms' spheres. Carriers count as free where over half of their orbital (or 35%, if that gives a whole number of them) lies on the host's few states nearest the edge, or nearly all on its nearest dozen, and the edge itself holds some. Two filled orbitals that share one such state evenly count as one. The plane waves reach 430 eV, with the PAW files Cl_GW, Ga_d_GW and O_GW. The undoped host's Fermi surface for that many carriers comes from fine k-meshes of its primitive cell, in the same method, at 0 K, and gives the rigid bands' values. The unfolded band's shift and slope at one pair of k-points then give the values with the dopant, and those with the same carriers in a uniform background in its place. Those points lie away from the array's Bragg planes, on HSE06's surface for the nearest of 0.5, 1, 2 or 3 carriers in the cell. An ordered array also slows an orbital just by mixing in the host's states that it folds nearby, as a random alloy wouldn't. So the slope is divided by that which the same mixture of up to 14 of the nearest would have in the rigid bands. The Fermi level and the edges keep the array's repulsion between those states, except among nearly level ones, whose mean is taken. The optical mass is ne²/ε₀ωp², with ωp unscreened, so a measured plasma edge lies lower by about √ε∞. It has no enhancement by phonons. None of these functionals has the carriers' dynamical screening, which narrows a real doped crystal's gap, and only the hybrid has part of their exchange. The array folds host states near the conduction edge onto each other, and the dopant's self-consistent potential mixes them. The scattering potential is the root-mean-square matrix element between those that first become nearly level, about 1.04 eV from the edge and 0.59 Å⁻¹ apart, times the cell's volume. Where a second band is nearly level at the same wavevector, the mean includes the element with it too, which may be zero by symmetry. In the Born approximation the rate of scattering between them goes as its square. It isn't a mobility, and says nothing of scattering between other states. It's left out where the dopant mixes them strongly with further levels.", "known_error": "The masses missed our check against measured plasma energies: for 10 pairs of host and dopant, HSE06's median error was 32%, and the meta-GGAs' 19 to 34%. In HSE06, Mo in In₂O₃ got no mass, and counts as a miss. P in Ge was within 1%, Sn in In₂O₃ about 10% too light, C in GaAs 45% too heavy, and Nb in SrTiO₃ 65% too light. Two labs' masses for Al in ZnO themselves differ by a factor of 1.8. The rise of the absorption edge, or of the Fermi level over the valence edge, missed our check: for 10 donors in oxides and GaN, HSE06's was always above the measured one, by a median of 0.24 eV, or 82%, and the meta-GGAs' by 0.23 to 0.29 eV. It had the right order in 39 of the 41 pairs of one lab's samples that differ by over 0.05 eV. The gap's narrowing by carriers missed our check: for Si in β-Ga₂O₃ and Zn in GaAs, HSE06 gave only about 12% of that inferred from measurements, and the meta-GGAs about 5%. In our tests on F in ZnO and Al in Si, a cutoff of 620 eV with finer grids moved the meta-GGAs' change of gap, Fermi level and mass by at most 1%. For Al in 54 atoms of Si, a finer k-mesh moved HSE06's by 3%, 1% and under 1%. The array's shape matters. For 147 dopants in two shapes of cell, scaled to one concentration, r²SCAN's change of gap differed by a median of 0.012 eV (28% of it), and for one in ten by over 0.04 eV, or more than its own size. Between two shapes of cell, for 120 donors and acceptors in r²SCAN, the dopant's effect on the Fermi level differed by a median of 0.006 eV (2% of its depth), and for one in ten by over 0.04 eV (9%). Its effect on the mass differed by under 4% of the mass for nine in ten. ", "r²SCAN, a meta-GGA": {"k_mesh": "3×3×3, through Γ", "spin": "It was run without spin.", "outcome": "Each dopant gives 1 free electron to the host's conduction band, or 6.5×10²⁰ cm⁻³.", "undoped_gap_eV": 3.513, "gap_change_eV": 0.014, "conduction_edge": {"shift_eV": 0.002, "weight_kept_percent": 99, "on_the_dopant_percent": 0.5}, "valence_edge": {"shift_eV": -0.012, "weight_kept_percent": 98, "on_the_dopant_percent": 0.8}, "free_electrons": {"with_the_dopant": {"fermi_level_above_the_conduction_edge_eV": 0.88, "fermi_level_above_the_valence_edge_eV": 4.407, "optical_mass_in_electron_masses": 0.374, "unscreened_plasma_energy_eV": 1.54}, "undoped_in_a_uniform_background": {"gap_change_eV": -0.009, "fermi_level_above_the_conduction_edge_eV": 0.885, "optical_mass_in_electron_masses": 0.373, "unscreened_plasma_energy_eV": 1.55}, "undoped_with_rigid_bands": {"fermi_level_above_the_conduction_edge_eV": 0.883, "optical_mass_in_electron_masses": 0.373, "optical_mass_by_axis": {"across c": 0.368, "along c": 0.384}, "unscreened_plasma_energy_eV": 1.55, "states_at_the_fermi_level_per_eV_cm3": 1.3e+21}, "rigid_bands'_change_with_spin_orbit_coupling": {"fermi_level's_depth_eV": 0.0, "optical_mass_percent": 0}}, "band_at_the_fermi_surface": {"slope_over_the_undoped_band's": 1.0, "with_only_the_seven_nearest_put_down_to_the_array": 1.0, "with_the_array's_own_slowing": 1.0, "weight_kept_percent": 99, "on_the_dopant_percent": 0.5, "on_the_replaced_atom_when_undoped_percent": 0.5}, "scattering_potential_for_electrons_eV_ang3": 29.0}, "TASK, a meta-GGA made for band gaps": {"k_mesh": "3×3×3, through Γ", "spin": "It was run without spin.", "outcome": "Each dopant gives 1 free electron to the host's conduction band, or 6.5×10²⁰ cm⁻³.", "undoped_gap_eV": 4.573, "gap_change_eV": 0.002, "conduction_edge": {"shift_eV": -0.009, "weight_kept_percent": 99, "on_the_dopant_percent": 0.5}, "valence_edge": {"shift_eV": -0.011, "weight_kept_percent": 98, "on_the_dopant_percent": 0.7}, "free_electrons": {"with_the_dopant": {"fermi_level_above_the_conduction_edge_eV": 0.821, "fermi_level_above_the_valence_edge_eV": 5.396, "optical_mass_in_electron_masses": 0.389, "unscreened_plasma_energy_eV": 1.52}, "undoped_in_a_uniform_background": {"gap_change_eV": -0.018, "fermi_level_above_the_conduction_edge_eV": 0.825, "optical_mass_in_electron_masses": 0.386, "unscreened_plasma_energy_eV": 1.52}, "undoped_with_rigid_bands": {"fermi_level_above_the_conduction_edge_eV": 0.822, "optical_mass_in_electron_masses": 0.387, "optical_mass_by_axis": {"across c": 0.381, "along c": 0.401}, "unscreened_plasma_energy_eV": 1.52, "states_at_the_fermi_level_per_eV_cm3": 1.4e+21}}, "band_at_the_fermi_surface": {"slope_over_the_undoped_band's": 1.0, "with_only_the_seven_nearest_put_down_to_the_array": 1.0, "with_the_array's_own_slowing": 1.0, "weight_kept_percent": 99, "on_the_dopant_percent": 0.5, "mostly_in_its_shell": "s", "on_the_replaced_atom_when_undoped_percent": 0.5}, "scattering_potential_for_electrons_eV_ang3": 31.0}, "LAK, a meta-GGA made for gaps and bonding": {"k_mesh": "3×3×3, through Γ", "spin": "It was run without spin.", "outcome": "Each dopant gives 1 free electron to the host's conduction band, or 6.5×10²⁰ cm⁻³.", "undoped_gap_eV": 3.834, "gap_change_eV": 0.019, "conduction_edge": {"shift_eV": 0.006, "weight_kept_percent": 99, "on_the_dopant_percent": 0.5}, "valence_edge": {"shift_eV": -0.013, "weight_kept_percent": 98, "on_the_dopant_percent": 0.6}, "free_electrons": {"with_the_dopant": {"fermi_level_above_the_conduction_edge_eV": 0.86, "fermi_level_above_the_valence_edge_eV": 4.714, "optical_mass_in_electron_masses": 0.378, "unscreened_plasma_energy_eV": 1.54}, "undoped_in_a_uniform_background": {"gap_change_eV": -0.006, "fermi_level_above_the_conduction_edge_eV": 0.865, "optical_mass_in_electron_masses": 0.376, "unscreened_plasma_energy_eV": 1.54}, "undoped_with_rigid_bands": {"fermi_level_above_the_conduction_edge_eV": 0.864, "optical_mass_in_electron_masses": 0.376, "optical_mass_by_axis": {"across c": 0.37, "along c": 0.388}, "unscreened_plasma_energy_eV": 1.54, "states_at_the_fermi_level_per_eV_cm3": 1.3e+21}}, "band_at_the_fermi_surface": {"slope_over_the_undoped_band's": 1.0, "with_only_the_seven_nearest_put_down_to_the_array": 1.0, "with_the_array's_own_slowing": 1.0, "weight_kept_percent": 99, "on_the_dopant_percent": 0.5, "on_the_replaced_atom_when_undoped_percent": 0.5}, "scattering_potential_for_electrons_eV_ang3": 28.0}, "no_result": {"HSE06": "It wasn't run in this cell."}, "agreement": "The methods agree on the number of free carriers. At the undoped lattice the gap widens in r²SCAN and LAK, and changes by no more than 0.01 eV in TASK. Against the rigid bands', the optical mass changes by no more than 8% in r²SCAN, TASK and LAK."}, "run_times": ["PBEsol relaxation of a doped cell in VASP, 6 runs (80 atoms): 215 to 499 s each on 8 vCPUs (AMD EPYC, Intel Xeon).", "r²SCAN relaxation of a doped cell in VASP, 3 runs (80 to 160 atoms): 2,513 to 10,578 s each on 32 vCPUs (AMD EPYC).", "r²SCAN bands of the doped cell in VASP (160 atoms): 2,279 s on 32 vCPUs (AMD EPYC).", "r²SCAN bands of the undoped cell in VASP (160 atoms): 2,200 s on 32 vCPUs (AMD EPYC).", "r²SCAN bands of the undoped cell with carriers in a uniform background in VASP (160 atoms): 1,874 s on 32 vCPUs (Intel Xeon).", "TASK bands of the doped cell in VASP (160 atoms): 11,167 s on 32 vCPUs (AMD EPYC).", "TASK bands of the undoped cell in VASP (160 atoms): 2,181 s on 32 vCPUs (AMD EPYC).", "TASK bands of the undoped cell with carriers in a uniform background in VASP (160 atoms): 2,234 s on 32 vCPUs (AMD EPYC).", "LAK bands of the doped cell in VASP (160 atoms): 4,380 s on 32 vCPUs (AMD EPYC).", "LAK bands of the undoped cell in VASP (160 atoms): 1,767 s on 32 vCPUs (AMD EPYC).", "LAK bands of the undoped cell with carriers in a uniform background in VASP (160 atoms): 1,896 s on 32 vCPUs (Intel Xeon).", "r²SCAN stress of the doped cell in VASP (160 atoms): 3,656 s on 32 vCPUs (Intel Xeon).", "r²SCAN stress of the undoped cell in VASP (160 atoms): 3,319 s on 32 vCPUs (AMD EPYC)."]}